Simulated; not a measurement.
{"formula": "MgTi3Pt4", "space_group": "Pmma", "property": "orbital make-up of the electronic states", "method": {"name": "r²SCAN, with Löwdin's projections of the states", "program": "our DFT code", "known_error": "In our tests on 61 crystals, our DFT code and VASP agreed within 0.05 eV on a centre and 1 point on a share nine times in ten, but another choice of orbitals often changes a share by 10 to 60% of itself, and typically moves a centre by 0.1 eV, or by 0.3 for an early metal's d and 0.7 for a metal's p."}, "notes": ["Our DFT code projects the states on free atoms' orbitals, made orthogonal by Löwdin's method, and our own script averages over energy, so counts and shares are approximate.", "A shell's centre is the mean energy of the middle 80% of its filled states, over all its element's atoms, and its marks are the means around their 10% and 90% points. Its count includes its share of the bonds, so a formally empty shell has one too.", "Energies are from the Fermi level, and states are counted down to −12 eV, or −17 for Ti 3d. A shell may have gaps between its marks, so its centre is a mean and needn't be a level. Weight in a distant band can pull a mark far out, and the centre too.", "Densities of states are of both spins, and are converged to about 5%, except beside narrow peaks and in dips. Those at the Fermi level are averaged over about 0.1 eV, so beside a steep edge they take in its tail.", "The rest of the states lies in shells that aren't named, such as most elements' outer s, or in no orbital, as between the atoms. Most metals' empty p shells aren't projected on, so their neighbours' counts and shares take in part of that weight.", "These states are calculated without spin–orbit coupling, which would split Pt 5d.", "The remaining notes are on the crystal's structure and ground state.", "r²SCAN can give a metal moments that are too large, or that the real one lacks, and can choose the wrong order."], "structure": {"cell": {"a": 9.146, "b": 5.672, "c": 4.774}, "sites": [["Mg", "2a", 0, 0, 0], ["Ti", "2b", 0, 0.5, 0], ["Ti", "2e", 0.25, 0, 0.3958], ["Ti", "2f", 0.25, 0.5, 0.3897], ["Pt", "4h", 0, 0.2509, 0.5], ["Pt", "4k", 0.25, 0.2515, 0.8851]], "relaxed_in": "r²SCAN", "starting_structure": "a calculated one from the Alexandria database"}, "values": {"filled_shells": {"Ti 3d": {"electrons_per_atom": 2.9, "centre_eV": -2.34, "lower_mark_eV": -5.5, "upper_mark_eV": -0.3}, "Pt 5d": {"electrons_per_atom": 9.0, "centre_eV": -4.11, "lower_mark_eV": -5.7, "upper_mark_eV": -2.3}}, "states_at_the_fermi_level_per_eV_per_atom": 0.55, "mean_states_per_eV_per_atom_in_ranges_from_the_fermi_level": {"−1.5 to 0 eV": 0.56, "−0.3 to 0 eV": 0.54, "0 to 0.3 eV": 0.6, "0 to 1.5 eV": 1.01}, "shares_at_the_fermi_level_percent": {"Ti 3d": 64, "Pt 5d": 17, "the rest": 19}, "states_at_the_fermi_level_per_eV_per_atom_of_its_element": {"Ti 3d": 0.94, "Pt 5d": 0.19}}, "ground_state": {"method": "r²SCAN", "program": "our DFT code", "energy_above_hull_meV_per_atom": 44, "magnetic_order": "antiferromagnetic"}, "notes_on_the_results": {"notes": ["Within 1.5 eV of the Fermi level the density of states, per eV and atom and averaged over about 0.1 eV, is highest (1.35) at +1.30 eV. Within 1.5 eV of the Fermi level it is lowest (0.39) at −1.45 eV."]}, "run_times": {"this_property": ["Our DFT code, r²SCAN single point with density of states (32 atoms, 100 k-points, 567-point k-mesh for the density of states, spin-polarised): 3.2 min on 16 vCPUs (Intel Xeon)."]}}